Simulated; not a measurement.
{"formula": "RbK3Cl4", "space_group": "Pm-3m", "property": "relaxed structure and formation energy", "method": {"name": "r²SCAN+rVV10", "program": "dft"}, "notes": ["A learned potential took the relaxation's first steps, and DFT finished it. No distortion of lower symmetry was looked for, except any that an order of spins or orbitals brings, so the crystal may be unstable against one.", "The hull is built from a list of measured and predicted phases of these elements, in the same method. Most of those were relaxed by a learned potential and then loosely by DFT, which in a few left the potential's cell as it was.", "A label such as Cl1 counts that element's sites, in the structure's order.", "The formation energy is relative to bcc Rb, bcc K and Cl₂ molecules.", "The gap of a halide in r²SCAN+rVV10 is typically 25 to 35% too narrow, by our tests."], "values": {"formation_energy_eV_per_atom": -2.277, "energy_above_hull_meV_per_atom": 10, "cohesive_energy_eV_per_atom": 3.38, "band_gap_eV": 5.67, "gap_is_direct": true, "least_direct_gap_eV": 5.67, "density_g_per_cm3": 2.26, "volume_Å3_per_atom": 31.64, "magnetic_order": "none", "dimensions_of_bonding": 3, "is_polar": false, "nearest_neighbours_Å": {"K–Cl": 3.16, "Rb–Cl": 3.16}, "neighbours": {"Rb": "6 Cl at 3.16 Å [RbCl₆ octahedron]", "K": "6 Cl at 3.16 Å [KCl₆ octahedron]", "Cl1": "6 K at 3.16 Å", "Cl2": "2 Rb at 3.16 Å and 4 K at 3.16 Å"}, "lowest_mixture_of_other_formulas": [{"formula": "KCl", "space_group": "Fm-3m", "share_of_atoms": 0.75, "formation_energy_eV_per_atom": -2.288, "structure_is_from": "the Materials Project"}, {"formula": "RbCl", "space_group": "Pm-3m", "share_of_atoms": 0.25, "formation_energy_eV_per_atom": -2.282, "structure_is_from": "the Materials Project"}], "energy_above_that_mixture_meV_per_atom": 10}, "measured": ["Measured on K0.75Rb0.25Cl (alloy, rock salt, Fm-3m): density 2.218 g/cm³ (300 K, X-ray density)."], "structure": {"cell": {"a": 6.326}, "sites": [["Rb", "1a", 0, 0, 0], ["K", "3c", 0, 0.5, 0.5], ["Cl", "1b", 0.5, 0.5, 0.5], ["Cl", "3d", 0.5, 0, 0]], "relaxed_in": "r²SCAN+rVV10", "before_relaxation": {"source": "a calculated one from the Alexandria database", "space_group": "Pm-3m", "cell": {"a": 6.46}, "sites": [["Rb", "1a", 0, 0, 0], ["K", "3c", 0, 0.5, 0.5], ["Cl", "1b", 0.5, 0.5, 0.5], ["Cl", "3d", 0.5, 0, 0]]}}, "notes_on_the_results": {"notes": ["The RbCl in the mixture lies 5 meV per atom below its usual form, which is in space group Fm-3m (COD 9009736).", "Another structure of this formula, one from Alexandria in space group Cmmm, lies 4 meV per atom below the crystal, which counts as a tie, and has nearly the same volume.", "No moments survive from a start with parallel spins.", "The band gap is direct, at Γ."], "on_the_method": {"known_error": "On compounds with a large volume per atom in our tests, it missed measured formation enthalpies by 0.06 eV per atom and volumes by 1.7% on average. Its competing phases and elements may have used any of our builds. Put on one zero, their energies agreed within 0.13 meV per atom in nine of ten, but about one magnetic run in fifty ended in another state."}}, "run_times": {"relaxation_and_ground_state": ["The learned potential PET-MAD, first guess at the structure, which DFT may not use (8 atoms): 10 s on 4 vCPUs (AMD EPYC).", "r²SCAN+rVV10 single point, 2 runs (8 atoms): 9 s (32 k-points, spin-polarised) and 9 s (256 k-points) on 4 vCPUs (Intel Xeon).", "r²SCAN+rVV10 relaxation (8 atoms, 32 k-points, 4 steps): 10 s on 4 vCPUs (Intel Xeon).", "r²SCAN+rVV10 single point with band energies, 2 runs (8 atoms, 54 k-points): 7 s (bands at 2 k-points) and 8 s (bands at 19 k-points) on 4 vCPUs (Intel Xeon).", "Together these used 3.5 vCPU-minutes."]}}